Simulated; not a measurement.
{"formula": "Ba12Rh2Au5", "space_group": "C2/m", "property": "Bader charges", "method": {"name": "r²SCAN, with Bader's analysis of the density", "program": "our DFT code", "known_error": "In our tests on over 100 crystals, our DFT code's and VASP's mean charges of an element differed by 0.01 e in the median, and by about 0.3 e at most, in perchlorates, where our DFT code's match a calculation with all the electrons."}, "notes": ["Sites are numbered by element in the order of the structure's list, and are given only where an element's atoms differ by 0.05 e or more.", "A Bader charge is not an oxidation state: in a salt it's usually smaller, and in an alloy it also counts how the atoms share the space.", "Our own script averages the atoms' charges, and gives any maximum of the density on a bond between two like atoms of a non-metal or metalloid to those atoms.", "Electrons between the atoms, as in an electride, count as an atom's unless the density has a maximum there.", "The values leave out spin–orbit coupling."], "structure": {"cell": {"a": 17.024, "b": 8.948, "c": 11.383, "beta": 107.77}, "sites": [["Ba", "4i", 0.0476, 0, 0.8378], ["Ba", "4i", 0.4719, 0, 0.1691], ["Ba", "8j", 0.1357, 0.2454, 0.5248], ["Ba", "8j", 0.1775, 0.2564, 0.142], ["Rh", "4g", 0, 0.2494, 0], ["Au", "2c", 0, 0, 0.5], ["Au", "4i", 0.2634, 0, 0.0257], ["Au", "4i", 0.2976, 0, 0.6285]], "relaxed_in": "r²SCAN", "starting_structure": "a calculated one from the Alexandria database"}, "values": {"mean_charges_e": {"Ba": 0.98, "Rh": -1.77, "Au": -1.64}, "charges_of_unlike_sites_e": {"Ba1": 1.06, "Ba2": 0.95, "Ba3": 0.91, "Ba4": 1.02, "Au1": -1.82, "Au2": -1.41, "Au3": -1.76}, "mean_basin_volumes_Å3": {"Ba": 40.0, "Rh": 41.0, "Au": 52.8}}, "ground_state": {"method": "r²SCAN", "program": "our DFT code", "energy_above_hull_meV_per_atom": 47, "magnetic_order": "none"}, "run_times": {"this_property": ["Our DFT code, r²SCAN single point with Bader charges (19 atoms, 120 k-points): 1.7 min on 16 vCPUs (Intel Xeon)."]}}